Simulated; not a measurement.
{"formula": "Tl2PbI4", "space_group": "C2/m", "property": "effective masses", "method": {"name": "r²SCAN+rVV10 without spin–orbit coupling or phonons, as the bare bands' conductivity masses, averaged over each edge's carriers at 300 K", "program": "The DFT code and BoltzTraP2 26.3.1", "known_error": "Without spin–orbit coupling, masses in compounds of Tl, Pb, Bi, Po or At can be far off, and in our tests on two lead chalcogenides were about four times the measured ones or more."}, "notes": ["A carrier's mass is the harmonic mean over directions.", "The distance to the next band is the least at one k-point, among the states within 0.1 eV of the edge.", "Spin–orbit coupling on its heavy atoms can change the masses markedly.", "Coordinates of k are in the reciprocal axes of the conventional cell.", "The remaining notes are on the crystal's structure and ground state.", "Without spin–orbit coupling, the gap in r²SCAN+rVV10 of a halide of Tl or Pb is typically about 10% too narrow.", "With spin–orbit coupling a gap in r²SCAN+rVV10 is usually too narrow, so it needn't be nearer the real one than the gap without."], "caution": "The crystal's structure or ground state is in some doubt; see the notes after the results.", "values": {"electron_mass_mₑ": 0.26, "electron_masses_by_direction_mₑ": {"along b": 0.19, "at 4° from the normal to the bc plane": 0.26, "at 4° from c": 0.46}, "electron_density_of_states_mass_mₑ": 0.27, "effective_density_of_conduction_states_at_300_K_per_cm3": 3.4e+18, "conduction_bottom_at": "zone-boundary point k = (1, 0, −0.5)", "distance_to_the_next_conduction_band_eV": 0.91, "hole_mass_mₑ": 0.46, "hole_masses_by_direction_mₑ": {"at 4° from the normal to the ab plane": 0.34, "along b": 0.38, "at 4° from a": 1.0}, "hole_density_of_states_mass_mₑ": 0.47, "effective_density_of_valence_states_at_300_K_per_cm3": 8e+18, "valence_top_at": "zone-boundary point k = (1, 0, −0.5)", "distance_to_the_next_valence_band_eV": 0.5}, "structure": {"cell": {"a": 14.821, "b": 4.631, "c": 9.834, "beta": 121.97}, "sites": [["Tl", "4i", 0.3734, 0, 0.3161], ["Pb", "2a", 0, 0, 0], ["I", "4i", 0.0723, 0, 0.3686], ["I", "4i", 0.3281, 0, 0.9217]], "relaxed_in": "r²SCAN+rVV10", "starting_structure": "a calculated one from the Alexandria database"}, "ground_state": {"method": "r²SCAN+rVV10", "program": "dft", "energy_above_hull_meV_per_atom": 22, "magnetic_order": "none"}, "notes_on_the_results": {"notes": ["The remaining notes are on the crystal's structure and ground state.", "The crystal's relaxation moved far from the starting structure."]}, "run_times": {"this_property": ["r²SCAN+rVV10 single point with band energies (7 atoms, 36 k-points, bands at 58 k-points): 29 s on 4 vCPUs (Intel Xeon).", "r²SCAN+rVV10 single point with band energies, 5 runs (7 atoms, 36 k-points): from 10 s (bands at 151 k-points) to 19 s (bands at 320 k-points) on 16 vCPUs (Intel Xeon), summing to 77 s.", "BoltzTraP2, band interpolation and Boltzmann transport (7 atoms, 4 bands, 713 irreducible k-points): 33 s on 4 vCPUs (AMD EPYC).", "Together these used 25 vCPU-minutes."]}}